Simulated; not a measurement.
{"formula": "GaGeI3", "space_group": "Cmcm", "property": "relaxed structure and formation energy", "method": {"name": "r²SCAN+rVV10", "program": "our DFT code"}, "notes": ["A learned potential took the relaxation's first steps, and DFT finished it. No distortion of lower symmetry was looked for, except any that an order of spins or orbitals brings, so the crystal may be unstable against one.", "The values with spin–orbit coupling rest on a further run, with no atom moved. All the others leave it out. In our tests on six compounds, our DFT code and VASP differed by 0.01 eV per atom on average in the coupling's effect on the formation energy.", "The hull is built from a list of measured and predicted phases of these elements, in the same method. Most of those were relaxed by a learned potential and then loosely by DFT, which in a few left the potential's cell as it was.", "A label such as I1 counts that element's sites, in the structure's order.", "The gap of a halide in r²SCAN+rVV10 is typically 25 to 35% too narrow, by our tests."], "structure": {"cell": {"a": 4.308, "b": 14.09, "c": 11.082}, "sites": [["Ga", "4c", 0, 0.2539, 0.25], ["Ge", "4a", 0, 0, 0], ["I", "4c", 0, 0.9221, 0.25], ["I", "8f", 0, 0.3605, 0.5606]], "relaxed_in": "r²SCAN+rVV10", "before_relaxation": {"source": "a guess, made by putting other elements into a known structure and scaling its cell", "space_group": "Cmcm", "cell": {"a": 4.406, "b": 14.18, "c": 11.295}, "sites": [["Ga", "4c", 0, 0.2489, 0.25], ["Ge", "4a", 0, 0, 0], ["I", "4c", 0, 0.9224, 0.25], ["I", "8f", 0, 0.3564, 0.5565]]}}, "values": {"formation_energy_eV_per_atom": -0.279, "energy_above_hull_meV_per_atom": 155, "cohesive_energy_eV_per_atom": 2.57, "band_gap_eV": 1.79, "gap_is_direct": false, "least_direct_gap_eV": 1.95, "density_g_per_cm3": 5.16, "volume_Å3_per_atom": 33.64, "magnetic_order": "none", "formation_energy_with_spin_orbit_eV_per_atom": -0.266, "band_gap_with_spin_orbit_eV": 1.7, "least_direct_gap_with_spin_orbit_eV": 1.76, "dimensions_of_bonding": 3, "is_polar": false, "nearest_neighbours_Å": {"Ge–I": 2.98, "Ga–I": 3.2}, "neighbours": {"Ga": "8 I (2 at 3.20, 4 at 3.41 and 2 at 3.76 Å)", "Ge": "6 I (2 at 2.98 and 4 at 2.99 Å) [GeI₆ octahedron]", "I1": "2 Ge at 2.98 Å and 2 Ga at 3.20 Å", "I2": "2 Ge at 2.99 Å (92° apart) and 3 Ga (2 at 3.41 and 1 at 3.76 Å)"}, "lowest_mixture_of_other_formulas": [{"formula": "GaI3", "space_group": "P2_1/c", "share_of_atoms": 0.8, "formation_energy_eV_per_atom": -0.543, "structure_is_from": "the Materials Project"}, {"formula": "Ge", "share_of_atoms": 0.2}], "energy_above_that_mixture_meV_per_atom": 155}, "notes_on_the_results": {"notes": ["Through its 8 I, Ga shares faces with 2 Ga, edges with 4 Ga and 6 Ge, and corners with 4 Ge. Through its 6 I, Ge shares edges with 6 Ga and 2 Ge, and corners with 4 Ga and 2 Ge (Ge–I–Ge 137°).", "The formation energy is relative to α-Ga, diamond Ge and solid I₂.", "Another structure of this formula, one built by analogy in space group Pnma, lies 7 meV per atom below the crystal. That structure has a formation energy of −0.286 eV per atom and 35.2 Å³ per atom, and is listed with 20 atoms in its primitive cell. On its own mesh of k-points, that structure's gap is 2.2 eV in r²SCAN+rVV10.", "No moments survive from a start with parallel spins.", "The band gap is indirect, from a point near k = (0.22, 0, 0) to the zone-boundary point k = (0, 1, 0). The least direct gap lies at the zone-boundary point k = (0, 1, 0). Here k is in the reciprocal axes of the conventional cell."], "on_the_method": {"known_error": "On compounds with a large volume per atom in our tests, it missed measured formation enthalpies by 0.06 eV per atom and volumes by 1.7% on average. Its competing phases and elements may have used any of our builds. Put on one zero, their energies agreed within 0.13 meV per atom in nine of ten, but about one magnetic run in fifty ended in another state."}}, "run_times": {"relaxation_and_ground_state": ["The learned potential PET-MAD, first guess at the structure, which DFT may not use (10 atoms): 8 s on 4 vCPUs (Intel Xeon).", "Our DFT code, r²SCAN+rVV10 single point, 2 runs (10 atoms, 24 k-points): 12 s (spin-polarised) and 15 s on 4 vCPUs (Intel Xeon).", "Our DFT code, r²SCAN+rVV10 relaxation (10 atoms, 24 k-points, 6 steps): 38 s on 4 vCPUs (Intel Xeon).", "Our DFT code, r²SCAN+rVV10 relaxation (10 atoms, 108 k-points, 3 steps): 17 s on 16 vCPUs (Intel Xeon).", "Our DFT code, r²SCAN+rVV10 single point with band energies (10 atoms, 24 k-points, bands at 54 k-points): 7 s on 16 vCPUs (Intel Xeon).", "Our DFT code, r²SCAN+rVV10 single point with band energies (10 atoms, 24 k-points, bands at 11 k-points): 20 s on 4 vCPUs (Intel Xeon).", "Our DFT code, r²SCAN+rVV10+SOC single point with band energies (10 atoms, 24 k-points, bands at 10 k-points): 15 s on 16 vCPUs (Intel Xeon).", "Together these used 17 vCPU-minutes."]}}